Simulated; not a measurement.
{"formula": "ZnTe", "space_group": "F-43m", "property": "a dopant's or impurity's charge states, levels and formation energy", "of": {"defect": "Re on Zn's site"}, "series": ["Guests on Zn's site in ZnTe (F-43m)", "Re on Zn's site in different crystals"], "results": {"r²SCAN+rVV10": {"method": {"name": "r²SCAN+rVV10 supercell at one k-point, searched from several starting structures in PBEsol, corrected for its size, and set against HSE06's band edges, with the energies of the states that are stable or nearly so from a larger supercell of 128 atoms", "program": "VASP 6.6.1 for the supercells and the alignment of the band edges, and our DFT code for the host's permittivities, gap in HSE06 and competing phases, with our own scripts for the search, the relaxations and the size correction", "known_error": "As it's run here, against 33 measured levels of 4d and 5d metals on a site (21 in Si or Ge), this method was 0.18 eV off on average, or 14% of the gap (35% at worst), and mostly too high, where guessing mid-gap is 26% off. Any that it didn't find in the gap (5) count as at its edge. That passed our mark. The tests of the method as it's run here weren't blind: the calculation, and our rules for which values count, were refined after results on those cases had been seen, though nothing was fitted to them. Formation energies were checked only for 8 interstitial 3d metals in Si, and were 0.43 eV (16%) from measured ones on average, and mostly too low.", "formation_energies": "They are VASP's, all raised by 0.08 eV, which is our DFT code's difference from it on single points at a charge of 0, each with its own elements. That is because VASP's PAW files here are lighter."}, "values": {"host_band_gap_in_HSE06_eV": 2.32, "stable_charges": [2, 1, 0, -1, -2], "transition_levels": [{"charges": "+2/+1", "above_valence_band_eV": 0.1, "below_conduction_band_eV": 2.22}, {"charges": "+1/0", "above_valence_band_eV": 1.16, "below_conduction_band_eV": 1.16}, {"charges": "0/-1", "above_valence_band_eV": 1.85, "below_conduction_band_eV": 0.48}, {"charges": "-1/-2", "above_valence_band_eV": 1.97, "below_conduction_band_eV": 0.35}], "formation_energy_with_fermi_level_at_valence_band_top_eV": {"+3": 2.79, "+2": 2.57, "+1": 2.67, "0": 3.83, "-1": 5.68, "-2": 7.65, "-3": 10.33}, "formation_energy_with_fermi_level_in_mid_gap_eV": 3.83, "growth_for_these_energies": {"favours_the_defect": "most", "chemical_potentials_from_elements_at_0_K_eV": {"Re": 0.0, "Zn": -0.82}, "in_equilibrium_with": ["elemental Re", "solid Re₂Te₅"]}, "unpaired_electrons": {"+2": null, "+1": 0, "0": 1, "-1": null, "-2": null}, "capture_of_a_carrier": {"charge_before": 1, "captures": "electron", "zero_phonon_line_eV": 1.16, "relaxation_energy_eV": 0.24, "mean_phonon_energy_meV": 16, "huang_rhys_factor": 15.0, "classical_barrier_to_nonradiative_capture_eV": 0.9, "emission_peak_if_radiative_eV": 0.93, "emission_width_at_300_K_eV": 0.26}}, "bader_charges": {"method": "Bader's partition of r²SCAN+rVV10's density in our DFT code, on VASP's structures and spins, in units of e. They are usually much smaller than formal charges.", "by_the_cell's_charge": {"+2": {"guest": 0.45, "atom_that_it_replaces": 0.6, "nearest_neighbours": [{"element": "Te", "count": 4, "mean_charge": -0.39, "in_the_perfect_crystal": -0.6}]}, "+1": {"guest": 0.38, "atom_that_it_replaces": 0.6, "nearest_neighbours": [{"element": "Te", "count": 4, "mean_charge": -0.44, "in_the_perfect_crystal": -0.6}]}, "0": {"guest": 0.26, "atom_that_it_replaces": 0.6, "nearest_neighbours": [{"element": "Te", "count": 4, "mean_charge": -0.47, "in_the_perfect_crystal": -0.6}]}, "−1": {"guest": 0.12, "atom_that_it_replaces": 0.6, "nearest_neighbours": [{"element": "Te", "count": 4, "mean_charge": -0.5, "in_the_perfect_crystal": -0.6}]}, "−2": {"guest": 0.11, "atom_that_it_replaces": 0.6, "nearest_neighbours": [{"element": "Zn", "count": 1, "mean_charge": 0.32, "in_the_perfect_crystal": 0.6}, {"element": "Te", "count": 4, "mean_charge": -0.55, "in_the_perfect_crystal": -0.6}]}}}, "second_code": {"method": "Our DFT code repeated the stable states in r²SCAN+rVV10 as single points on VASP's structures and spins, with its own PAW files and its own energies of the elements. It then searched each for a lower electronic state, with the spin free and the atoms held. The structures, the band edges, any change in a larger supercell and any hydrogen-like estimate are taken from the first calculation, so those aren't checked.", "levels_above_valence_band": {"(+2/+1)": {"VASP_eV": 0.1, "dft_eV": 0.13, "difference_as_percent_of_the_gap": 1.4}, "(+1/0)": {"VASP_eV": 1.16, "dft_eV": 1.16, "difference_as_percent_of_the_gap": 0.0}, "(0/−1)": {"VASP_eV": 1.85, "dft_eV": 1.85, "difference_as_percent_of_the_gap": 0.3}, "(−1/−2)": {"VASP_eV": 1.97, "dft_eV": 1.94, "difference_as_percent_of_the_gap": -1.1}}, "formation_energy_from_the_elements_in_mid_gap": {"VASP_eV": 4.57, "dft_eV": 4.65, "difference_as_percent": 1.8}, "search_by_charge": {"+2": "It found no state more than 0.05 eV lower.", "+1": "It found no state more than 0.05 eV lower.", "0": "It found no state more than 0.05 eV lower.", "−1": "It found no state more than 0.05 eV lower.", "−2": "It found no state more than 0.05 eV lower."}}, "g0w0": {"method": "Our DFT code ran G₀W₀ from r²SCAN, without spin–orbit coupling, on the host's own cell, with a k-mesh of 4×4×4, and on the defect's closed shells, with the supercell's 54 sites and one k-point. A closed shell's quasiparticle gives the level with the atoms held, and our own code corrects that for the cell's size, taking its charge as a point. VASP's energy of the relaxation that follows is added where an electron leaves, and subtracted where one arrives. A level that takes several electrons at once is the mean of its steps. These levels weren't converged in the cell's size or checked against measurements, and a d or f level can depend strongly on the functional from which G₀W₀ starts.", "host's_gap_eV": 2.53, "levels": {"(+2/+1)": {"r²SCAN+rVV10's_level_as_percent_of_HSE06's_gap": 4, "G₀W₀'s_level_above_its_valence_band_eV": 0.28, "as_percent_of_its_gap": 11, "steps": [{"from_charge": 1, "to_charge": 2, "G₀W₀'s_level_with_the_atoms_held_eV": 0.12, "r²SCAN+rVV10's_relaxation_energy_eV": 0.15, "change_in_a_larger_supercell_eV": 0.01}]}, "(+1/0)": {"r²SCAN+rVV10's_level_as_percent_of_HSE06's_gap": 50, "G₀W₀'s_level_above_its_valence_band_eV": 1.41, "as_percent_of_its_gap": 56, "steps": [{"from_charge": 1, "to_charge": 0, "G₀W₀'s_level_with_the_atoms_held_eV": 1.54, "r²SCAN+rVV10's_relaxation_energy_eV": 0.24, "change_in_a_larger_supercell_eV": 0.1}]}}}}, "HSE06": {"method": {"name": "HSE06 supercell at one k-point, with the atoms relaxed from where r²SCAN+rVV10 left them after a search in PBEsol, and also from where the other hybrid did, and corrected for its size, with r²SCAN+rVV10's changes of energy in a larger supercell of 128 atoms", "program": "Our DFT code, after the semilocal runs in VASP 6.6.1, with our own scripts for the search, the relaxations and the size correction", "known_error": "As it's run here, against 33 measured levels of 4d and 5d metals on a site (21 in Si or Ge), this method was 0.12 eV off on average, or 10% of the gap (32% at worst), and mostly too high, where guessing mid-gap is 26% off. Any that it didn't find in the gap (6) count as at its edge. That passed our mark. The tests of the method as it's run here weren't blind: the calculation, and our rules for which values count, were refined after results on those cases had been seen, though nothing was fitted to them."}, "values": {"host_band_gap_eV": 2.32, "stable_charges": [1, 0, -1, -2], "transition_levels": [{"charges": "+1/0", "above_valence_band_eV": 0.97, "below_conduction_band_eV": 1.36}, {"charges": "0/-1", "above_valence_band_eV": 1.98, "below_conduction_band_eV": 0.34}, {"charges": "-1/-2", "above_valence_band_eV": 2.01, "below_conduction_band_eV": 0.31}]}}, "DD-RSH-CAM": {"method": {"name": "DD-RSH-CAM supercell at one k-point, with the atoms relaxed from where r²SCAN+rVV10 left them after a search in PBEsol, and also from where the other hybrid did, and corrected for its size, with r²SCAN+rVV10's changes of energy in a larger supercell of 128 atoms", "program": "Our DFT code, after the semilocal runs in VASP 6.6.1, with our own scripts for the search, the relaxations and the size correction", "known_error": "As it's run here, against 31 measured levels of 4d and 5d metals on a site (21 in Si or Ge), this method was 0.17 eV off on average, or 13% of the gap (32% at worst), and mostly too high, where guessing mid-gap is 25% off. Any that it didn't find in the gap (6) count as at its edge. That passed our mark. It gave no value for 2 more. The tests of the method as it's run here weren't blind: the calculation, and our rules for which values count, were refined after results on those cases had been seen, though nothing was fitted to them."}, "values": {"host_band_gap_eV": 2.81, "stable_charges": [2, 1, 0, -1, -2], "transition_levels": [{"charges": "+2/+1", "above_valence_band_eV": 0.15, "below_conduction_band_eV": 2.66}, {"charges": "+1/0", "above_valence_band_eV": 0.83, "below_conduction_band_eV": 1.97}, {"charges": "0/-1", "above_valence_band_eV": 2.33, "below_conduction_band_eV": 0.48}, {"charges": "-1/-2", "above_valence_band_eV": 2.4, "below_conduction_band_eV": 0.41}], "capture_of_a_carrier": {"charge_before": -1, "captures": "hole", "zero_phonon_line_eV": 2.33, "relaxation_energy_eV": 0.17, "mean_phonon_energy_meV": 18, "huang_rhys_factor": 9.4, "classical_barrier_to_nonradiative_capture_eV": 6.87, "emission_peak_if_radiative_eV": 2.16, "emission_width_at_300_K_eV": 0.23}}}}, "formation_energy_from_the_elements_in_mid_gap": {"about": "The guest comes from its element at 0 K, and any atom that it replaces returns to its own, so no compound limits their chemical potentials. The Fermi level is in the middle of HSE06's gap, and each method has its own lowest charge there. The elements have r²SCAN's structures and magnetic orders in each method, but for weak moments and moves worth under 0.05 eV, and any change that r²SCAN found in a larger supercell is added in each. Unless it's noted otherwise, the r²SCAN and rev-vdW-DF2 values are VASP's, shifted by our DFT code's difference from it on single points in r²SCAN. The HSE06 value comes from the same code and supercells as its levels, with no dispersion forces. The rev-vdW-DF2 value comes from single points in VASP on r²SCAN's structures and spins, at each charge within 0.5 eV of the lowest in r²SCAN. HSE06's and rev-vdW-DF2's formation energies haven't been checked against measurements. The charge in mid-gap is 0 in r²SCAN+rVV10, 0 in HSE06, +1 in rev-vdW-DF2. HSE06's value rests on elemental Re, and a hybrid is poorly suited to a metal with partly filled d bands.", "r²SCAN+rVV10": {"program": "VASP, shifted towards our DFT code", "charge": 0, "energy_eV": 4.65}, "HSE06": {"program": "our DFT code", "charge": 0, "energy_eV": 4.42, "by_charge_with_fermi_level_at_valence_band_top_eV": {"+1": 3.46, "0": 4.42, "−1": 6.41, "−2": 8.42}}, "rev-vdW-DF2": {"program": "VASP, shifted towards our DFT code", "charge": 1, "energy_eV": 4.63}, "agreement": {"on_the_sign": "they agree", "spread_eV": 0.23, "spread_as_percent_of_the_mean_size": 5}}, "explaining_quantities": {"about": "These are for the first supercell, and the charges that came out stable, except those whose energy is only an estimate. Each functional relaxes from the last one's structure, and stops once it's predicted to gain under 8 meV more (16 in r²SCAN, after its first step), so distances may be a few hundredths of an Å off its own minimum, or still the last one's. One k-point can split bonds that should be equal, by as much as 6% for a soft centre in a narrow gap, and so a splitting of that size doesn't show a real distortion. A guest's move off its site may be false too. Orbitals are Kohn–Sham ones at the supercell's one k-point, which misses the band edges, and count from that functional's own valence-band top with no correction for the cell's charge, so they aren't transition levels. The nearest atoms needn't all be bonded.", "host_band_edges_on_r²SCAN+rVV10's_structure_with_the_mean_potentials_aligned": {"r²SCAN+rVV10": {"valence_band_top_eV": 0.0, "conduction_band_bottom_eV": 1.84}, "HSE06": {"valence_band_top_eV": -0.28, "conduction_band_bottom_eV": 2.05}}, "host_static_permittivity_in_r²SCAN_principal_values": [10.3, 10.3, 10.3], "r²SCAN+rVV10": {"moments_and_shares": "within VASP's atomic spheres", "nearest_atoms_of_the_replaced_atom_Å": {"Te": [2.63, 2.63, 2.64, 2.64]}, "by_charge": {"+2": {"is_settled": false, "nearest_atoms_Å": {"Te": [2.59, 2.6, 2.6, 2.6]}, "guest_off_its_site_Å": 0.07, "largest_move_of_a_host_atom_Å": 0.12, "the_cell's_moment_μB": 1, "moment_on_the_guest_μB": 0.75, "highest_filled_orbital": {"eV": -0.01, "percent_on_the_guest": 62}, "lowest_empty_orbital": {"eV": 0.32, "percent_on_the_guest": 68}}, "+1": {"nearest_atoms_Å": {"Te": [2.6, 2.6, 2.61, 2.61]}, "guest_off_its_site_Å": 0.05, "largest_move_of_a_host_atom_Å": 0.06, "the_cell's_moment_μB": 0, "highest_filled_orbital": {"eV": 0.14, "percent_on_the_guest": 66}, "lowest_empty_orbital": {"eV": 1.12, "percent_on_the_guest": 64}}, "0": {"nearest_atoms_Å": {"Te": [2.59, 2.59, 2.6, 2.61]}, "guest_off_its_site_Å": 0.11, "largest_move_of_a_host_atom_Å": 0.12, "the_cell's_moment_μB": 1, "moment_on_the_guest_μB": 0.63, "highest_filled_orbital": {"eV": 0.72, "percent_on_the_guest": 62}, "lowest_empty_orbital": {"eV": 1.54, "percent_on_the_guest": 64}}, "-1": {"is_settled": false, "nearest_atoms_Å": {"Te": [2.6, 2.6, 2.64, 2.64]}, "guest_off_its_site_Å": 0.06, "largest_move_of_a_host_atom_Å": 0.11, "the_cell's_moment_μB": 2, "moment_on_the_guest_μB": 1.28, "highest_filled_orbital": {"eV": 1.38, "percent_on_the_guest": 65}, "lowest_empty_orbital": {"eV": 1.92, "percent_on_the_guest": 64}}, "-2": {"is_settled": false, "nearest_atoms_Å": {"Zn": [2.49], "Te": [2.67, 2.69, 2.69, 2.76]}, "guest_off_its_site_Å": 0.4, "largest_move_of_a_host_atom_Å": 1.87, "the_cell's_moment_μB": 3, "moment_on_the_guest_μB": 2.2, "highest_filled_orbital": {"eV": 1.21, "percent_on_the_guest": 75}, "lowest_empty_orbital": {"eV": 1.92, "percent_on_the_guest": 70}}}}, "HSE06": {"moments_and_shares": "Hirshfeld's and Voronoi's, in our DFT code", "nearest_atoms_of_the_replaced_atom_Å": {"Te": [2.63, 2.63, 2.64, 2.64]}, "by_charge": {"+1": {"nearest_atoms_Å": {"Te": [2.58, 2.58, 2.59, 2.59]}, "guest_off_its_site_Å": 0.05, "largest_move_of_a_host_atom_Å": 0.07, "the_cell's_moment_μB": 0, "highest_filled_orbital": {"eV": -0.02, "percent_on_the_guest": 43}, "lowest_empty_orbital": {"eV": 1.66, "percent_on_the_guest": 48}}, "0": {"nearest_atoms_Å": {"Te": [2.71, 2.71, 2.73, 2.73]}, "guest_off_its_site_Å": 0.03, "largest_move_of_a_host_atom_Å": 0.1, "the_cell's_moment_μB": 5, "moment_on_the_guest_μB": 3.8, "highest_filled_orbital": {"eV": 0.5, "percent_on_the_guest": 31}, "lowest_empty_orbital": {"eV": 2.29, "percent_on_the_guest": 60}}, "-1": {"nearest_atoms_Å": {"Te": [2.64, 2.64, 2.66, 2.66]}, "guest_off_its_site_Å": 0.02, "largest_move_of_a_host_atom_Å": 0.07, "the_cell's_moment_μB": 4, "moment_on_the_guest_μB": 2.91, "highest_filled_orbital": {"eV": 1.39, "percent_on_the_guest": 63}, "lowest_empty_orbital": {"eV": 2.71, "percent_on_the_guest": 50}}, "-2": {"nearest_atoms_Å": {"Zn": [2.5], "Te": [2.66, 2.67, 2.67, 2.73]}, "guest_off_its_site_Å": 0.39, "largest_move_of_a_host_atom_Å": 1.85, "the_cell's_moment_μB": 3, "moment_on_the_guest_μB": 2.3, "highest_filled_orbital": {"eV": 1.17, "percent_on_the_guest": 58}, "lowest_empty_orbital": {"eV": 2.64, "percent_on_the_guest": 45}}}}, "DD-RSH-CAM": {"moments_and_shares": "Hirshfeld's and Voronoi's, in our DFT code", "nearest_atoms_of_the_replaced_atom_Å": {"Te": [2.63, 2.63, 2.64, 2.64]}, "by_charge": {"+2": {"nearest_atoms_Å": {"Te": [2.6, 2.61, 2.61, 2.61]}, "guest_off_its_site_Å": 0.07, "largest_move_of_a_host_atom_Å": 0.18, "the_cell's_moment_μB": 3, "moment_on_the_guest_μB": 2.46, "highest_filled_orbital": {"eV": -0.25, "percent_on_the_guest": 24}, "lowest_empty_orbital": {"eV": 1.17, "percent_on_the_guest": 37}}, "+1": {"nearest_atoms_Å": {"Te": [2.57, 2.57, 2.58, 2.58]}, "guest_off_its_site_Å": 0.06, "largest_move_of_a_host_atom_Å": 0.08, "the_cell's_moment_μB": 0, "highest_filled_orbital": {"eV": -0.09, "percent_on_the_guest": 36}, "lowest_empty_orbital": {"eV": 2.0, "percent_on_the_guest": 47}}, "0": {"nearest_atoms_Å": {"Te": [2.7, 2.7, 2.71, 2.71]}, "guest_off_its_site_Å": 0.04, "largest_move_of_a_host_atom_Å": 0.1, "the_cell's_moment_μB": 5, "moment_on_the_guest_μB": 3.86, "highest_filled_orbital": {"eV": 0.47, "percent_on_the_guest": 27}, "lowest_empty_orbital": {"eV": 2.74, "percent_on_the_guest": 55}}, "-1": {"nearest_atoms_Å": {"Te": [2.66, 2.66, 2.67, 2.67]}, "guest_off_its_site_Å": 0.06, "largest_move_of_a_host_atom_Å": 0.08, "the_cell's_moment_μB": 4, "moment_on_the_guest_μB": 3.05, "highest_filled_orbital": {"eV": 1.59, "percent_on_the_guest": 64}, "lowest_empty_orbital": {"eV": 3.19, "percent_on_the_guest": 45}}, "-2": {"nearest_atoms_Å": {"Zn": [2.51], "Te": [2.66, 2.67, 2.67, 2.72]}, "guest_off_its_site_Å": 0.39, "largest_move_of_a_host_atom_Å": 1.85, "the_cell's_moment_μB": 3, "moment_on_the_guest_μB": 2.42, "highest_filled_orbital": {"eV": 1.36, "percent_on_the_guest": 57}, "lowest_empty_orbital": {"eV": 3.11, "percent_on_the_guest": 39}}}}}, "structure": {"host": {"relaxed_in": "r²SCAN+rVV10", "relaxed_by": "our DFT code", "cell": {"a": 6.081}, "sites": [["Zn", "4a", 0, 0, 0], ["Te", "4c", 0.25, 0.25, 0.25]], "starting_structure": "a measured one from the Crystallography Open Database"}, "defect_in_r²SCAN+rVV10": {"supercell_vectors_Å": [[9.122, 0.0, -9.122], [0.0, 9.122, -9.122], [9.122, 9.122, 0.0]], "the_16_nearest_atoms_from_the_guest_by_charge_Å": {"+2, not settled": [["Te", 1.47, 1.55, 1.47], ["Te", -1.47, 1.55, -1.47], ["Te", -1.53, -1.46, 1.51], ["Te", 1.55, -1.45, -1.5], ["Zn", -3.08, -3.02, -0.06], ["Zn", -0.06, -3.02, -3.09], ["Zn", 3.09, -3.01, 0.07], ["Zn", 0.08, -3.02, 3.1], ["Zn", -3.07, 0.02, -3.07], ["Zn", 3.08, 0.02, 3.08], ["Zn", -3.08, 0.14, 3.09], ["Zn", 3.09, 0.14, -3.08], ["Zn", -3.07, 3.15, 0.07], ["Zn", 3.08, 3.15, -0.06], ["Zn", 0.09, 3.17, -3.09], ["Zn", -0.08, 3.17, 3.11]], "+1": [["Te", 1.52, -1.47, -1.51], ["Te", -1.52, -1.47, 1.52], ["Te", -1.5, 1.54, -1.48], ["Te", 1.49, 1.54, 1.5], ["Zn", -0.04, -3.01, -3.06], ["Zn", -3.07, -3.01, -0.03], ["Zn", 3.07, -3.01, 0.05], ["Zn", 0.04, -3.01, 3.07], ["Zn", -3.07, 0.02, -3.05], ["Zn", 3.07, 0.09, -3.06], ["Zn", -3.06, 0.09, 3.07], ["Zn", 3.06, 0.02, 3.08], ["Zn", 0.03, 3.11, -3.05], ["Zn", 3.06, 3.11, -0.03], ["Zn", -3.06, 3.12, 0.05], ["Zn", -0.04, 3.12, 3.07]], "0": [["Te", -1.47, -1.58, 1.44], ["Te", 1.43, -1.58, -1.47], ["Te", -1.58, 1.33, -1.58], ["Te", 1.57, 1.37, 1.58], ["Zn", 3.04, 2.93, 0.0], ["Zn", -0.03, 2.92, -3.05], ["Zn", -3.06, 2.91, -0.02], ["Zn", -0.01, 2.93, 3.05], ["Zn", 3.01, -0.11, -3.03], ["Zn", -3.03, -0.11, 3.01], ["Zn", 3.01, -3.12, -0.01], ["Zn", -0.01, -3.13, 3.01], ["Zn", -3.04, -3.13, -0.02], ["Zn", -0.01, -3.13, -3.05], ["Zn", 3.08, -0.15, 3.09], ["Zn", -3.11, -0.14, -3.1]], "-1, not settled": [["Te", 1.44, -1.6, -1.45], ["Te", -1.44, -1.6, 1.45], ["Te", -1.54, 1.47, -1.55], ["Te", 1.54, 1.48, 1.55], ["Zn", -2.98, -0.1, 2.98], ["Zn", 2.98, -0.1, -2.98], ["Zn", -3.03, 3.0, -0.03], ["Zn", 3.04, 3.0, 0.03], ["Zn", -0.02, 3.0, -3.04], ["Zn", 0.03, 3.0, 3.04], ["Zn", -3.04, -0.05, -3.04], ["Zn", 3.04, -0.05, 3.04], ["Zn", 3.02, -3.1, -0.01], ["Zn", -3.02, -3.11, 0.01], ["Zn", -0.01, -3.11, 3.02], ["Zn", 0.01, -3.11, -3.03]], "-2, not settled": [["Zn", 1.62, 0.95, -1.64], ["Te", 1.38, -1.83, -1.38], ["Te", -1.8, 1.51, -1.3], ["Te", 1.3, 1.5, 1.81], ["Te", -1.68, -1.4, 1.68], ["Zn", 2.86, 3.05, 0.36], ["Zn", -0.36, 3.07, -2.86], ["Zn", 2.77, -3.18, 0.29], ["Zn", -0.3, -3.18, -2.77], ["Zn", -3.32, -0.02, -2.76], ["Zn", 2.77, -0.02, 3.33], ["Zn", -3.23, -2.98, 0.32], ["Zn", -0.31, -2.98, 3.24], ["Zn", -3.31, 2.96, 0.25], ["Zn", -0.24, 2.96, 3.32], ["Te", 4.24, 1.45, -1.26]]}}}, "notes": {"on all the methods": ["Charges from +3 to −3 were calculated, in a supercell of 54 atoms whose images lie 12.9 Å apart. There, at one mean-value k-point, away from Γ, VASP relaxed 103 defect structures with PBEsol, and then, with r²SCAN+rVV10, the best at each charge that the defect held. A relaxation stops, often at its first step in the second functional, once it is predicted to gain under 4 meV more in the first or 8 meV in the second (16 after its first step), and that gain is counted. One that runs out of steps may have up to 50 meV left. Of the structures in PBEsol, 24 began from random distortions, at charges of +3, +2, +1, 0, −1 and −2. Another 30 began with the guest bonded to a nearby cation. An earlier best structure at each such charge was also relaxed further in PBEsol, towards a tolerance of 0.2 meV. Where PBEsol left other forms near the best there, the lowest few were relaxed in r²SCAN+rVV10 too. Last, four in PBEsol began from the best structure of a nearby charge. That stage, with its finds carried to nearby charges, lowered the first supercell's own state by 0.53 eV at −2 and 0.97 eV at −3. Since the first supercell's size can decide between close structures, one more of them, at a charge of −1, was relaxed in r²SCAN+rVV10 in a larger one too. No clearly lower state came of that.", "Only the nearest neighbours are listed, so longer bonds may be left out.", "Every value leaves out spin–orbit coupling, which in r²SCAN+rVV10 narrows the host's gap by 0.27 eV (15%). It is strong in the 5d shell of Re, so any level or spin that involves that shell is less sure.", "The host was relaxed with its symmetry kept. On a coarser k-mesh that both codes took, VASP's gap with the supercell's PAW files differs from our DFT code's in HSE06 by −0.140 eV (−6.0%), and in DD-RSH-CAM by −0.109 eV (−3.9%). The conduction-band bottom is set by our DFT code's gap, so depths below it from VASP's cells would change by as much against VASP's own.", "DD-RSH-CAM's share of exact exchange comes from the electronic permittivity in r²SCAN, and wasn't made self-consistent. Fitted to the screening in the random-phase approximation on r²SCAN's bands, its inverse range is 1.19 Å⁻¹.", "The search can still miss a lower structure. In 91 settled defects of a random sample, twelve further random starting structures at each charge that they held lowered the least energy at some Fermi level by over 0.1 eV in 11, in r²SCAN's first supercell. The median of those falls was 0.4 eV (17% of the gap), and the largest 1.9 eV. Counting unstable charges too, 27 of 424 states fell by over 0.1 eV. This record's search had one more round than was tested there, and how often that still misses a structure wasn't measured.", "To scale any error here, 0.1 eV is 4.3% of this crystal's gap in HSE06. The tests and other runs of ours that the methods' notes cite mostly used earlier builds of the programs."], "on r²SCAN+rVV10": ["At a charge of 0, HSE06's search found another spin lower, by up to 0.33 eV. That may not have been run or counted in r²SCAN, so its energy there may be too high, and a level wrong or missing.", "Aligned by the mean electrostatic potential, HSE06's valence-band top lies 0.28 eV below r²SCAN+rVV10's, and its conduction-band bottom 0.21 eV above r²SCAN+rVV10's, whose gap is 1.84 eV with the supercell's settings. Unless it is said below, a deep level stays put while those edges move, so its depth changes by that edge's shift.", "With r²SCAN+rVV10, VASP also relaxed the states that are stable or nearly so in a larger supercell, of 128 atoms whose images lie 17.2 Å apart, and corrected them likewise. That changed their energies by −0.04 eV at +3, 0.00 eV at +2, +0.01 eV at +1, +0.11 eV at 0, +0.09 eV at −1 and +0.07 eV at −2. The results include those changes, while the structures and the relaxation that follows a capture are the first cell's. Any other charge takes the change of the nearest one that was repeated. Counting from the valence-band top, the first cell alone gave (+2/+1) at 0.09 eV; (+1/0) at 1.06 eV; (0/−1) at 1.86 eV; (−1/−2) at 1.99 eV. A still larger cell might move (+1/0) and the formation energy by up to as much again, either way.", "At a charge of +2, with one unpaired electron and 84% of the atoms' spin on one Re, it has 4 Te at 2.60 Å, where Zn had 4 Te at 2.63 Å. At a charge of +1, it has 4 Te at 2.61 Å, where Zn had 4 Te at 2.63 Å. At a charge of 0, with one unpaired electron and 81% of the atoms' spin on one Re, it has 4 Te at 2.60 Å, where Zn had 4 Te at 2.63 Å. At a charge of −1, with two unpaired electrons and 84% of the atoms' spin on one Re, it has 4 Te at 2.60 to 2.64 Å, where Zn had 4 Te at 2.63 Å. At a charge of −2, with three unpaired electrons and 89% of the atoms' spin on one Re, it has 1 Zn at 2.49 Å and 4 Te at 2.67 to 2.76 Å, where Zn had 4 Te at 2.63 Å, and lies 0.4 Å off the site, and one Zn atom has moved 1.9 Å towards the defect's site.", "At a charge of +1 the defect can capture an electron from the conduction-band bottom, which frees 1.16 eV. The atoms then move, by 3.5 amu^½ Å in mass-weighted distance, and give 0.24 eV to phonons, so the emission peaks at 0.93 eV. Of that relaxation, 0.05 eV is the correction for the cell's size, mostly for the ions' polarisation beyond it. The motion and its forces are only those within the cell. By the forces that set off that motion, the phonons' mean energy is 16 meV, and so the Huang–Rhys factor is 15. That makes the band 0.14 eV wide at half its height in the cold, and 0.26 eV at 300 K. The two states' parabolas cross 0.90 eV up, which is the classical barrier to capture without light. Any error in HSE06's gap passes into these energies. Stiff modes rule the phonons' mean energy, so the Huang–Rhys factor is a lower bound. This isn't the light of a transition within Re's own d or f shells, which wasn't calculated. In our tests of an earlier version of this method in GaN, emission peaks were 0.15 to 0.9 eV too low, or 4 to 26% of its gap.", "Where Re has a partly filled d or f shell, its levels are less sure, since r²SCAN misplaces such a shell. The spin isn't settled, since in the first supercell, with three unpaired electrons the charge of +2 lies only about 0.09 eV higher than with one; and with no unpaired electrons the charge of −1 lies only about 0.07 eV higher than with two; and with one unpaired electron the charge of −2 lies only about 0.11 eV higher than with three. That near the valence-band top, and at so high a charge, (+2/+1) may not lie in the gap at all, given the error of the correction for the cell's size.", "At a charge of +3, where it isn't stable, the last carriers may be the band's own, which only so small a cell holds near the defect. The level (+2/+1) lies inside r²SCAN's own valence band, and would leave the gap if it moved with that edge to HSE06's. The charge −1 is stable by only 0.06 eV, which is within this method's error, so it may not be stable at all.", "The chemical potentials rest on energies at 0 K in r²SCAN+rVV10, by our DFT code, of the elements, the host and any competing phases, each relaxed within its symmetry and searched for lower magnetic states in small cells. Those phases were picked from lists of known and predicted crystals by earlier calculations and learned potentials' estimates, so one may have been missed. Unmeasured cells that seem to be only the host with a little of the guest weren't counted."], "on HSE06": ["Our DFT code then relaxed the perfect cell and 15 of the defect's structures in HSE06, on the same lattice but without dispersion forces. The perfect cell's atoms hardly moved. The valence-band top is the perfect cell's highest level, moved by HSE06's step from its k-point to the true top, and the gap of 2.3 eV is HSE06's by our DFT code.", "At each structure's end our DFT code searched for a lower electronic state, with the net spin free. The atoms were held in that search, so it can miss a state that is lower only once they have moved. At a charge of 0 the state that counts is that search's, with five unpaired electrons, and lies 0.33 eV below the state with three unpaired electrons from which the search began, which is part of its gain on relaxing.", "At a charge of +2 the defect was also relaxed from the structure and spin that it has in DD-RSH-CAM, which gave no clearly lower state that it holds tightly. At a charge of −1 the defect was also relaxed from the structure and spin that it has in DD-RSH-CAM, which gave the state that counts, whose gain on relaxing is from there.", "With r²SCAN+rVV10, VASP also relaxed the states that are stable or nearly so in a larger supercell, of 128 atoms whose images lie 17.2 Å apart, and corrected them likewise. That changed their energies by −0.04 eV at +3, 0.00 eV at +2, +0.01 eV at +1, +0.11 eV at 0, +0.09 eV at −1 and +0.07 eV at −2. HSE06 wasn't run in that cell, and its energies at those charges are given the same changes. A still larger cell might move a level by up to as much again, either way. Any other charge takes the change of the nearest one that was repeated.", "Counting from the valence-band top, the study from r²SCAN+rVV10's energies, in the same gap, has (+2/+1) at 0.10 eV; (+1/0) at 1.16 eV; (0/−1) at 1.85 eV; (−1/−2) at 1.97 eV.", "At a charge of +1, it has 4 Te at 2.59 Å, where Zn had 4 Te at 2.63 Å. At a charge of 0, with five unpaired electrons and 76% of the atoms' spin on one Re, it has 4 Te at 2.71 to 2.73 Å, where Zn had 4 Te at 2.63 Å. At a charge of −1, with four unpaired electrons and 73% of the atoms' spin on one Re, it has 4 Te at 2.65 Å, where Zn had 4 Te at 2.63 Å. At a charge of −2, with three unpaired electrons and 75% of the atoms' spin on one Re, it has 1 Zn at 2.50 Å and 4 Te at 2.66 to 2.73 Å, where Zn had 4 Te at 2.63 Å, and lies 0.4 Å off the site, and one Zn atom has moved 1.8 Å towards the defect's site.", "The defect's own relaxation in HSE06 gained 0.02 eV at +3, 0.02 eV at +2, 0.02 eV at +1, 0.34 eV at 0, 0.01 eV at −1, 0.02 eV at −2 and 0.02 eV at −3.", "The atoms then move, by 2.1 amu^½ Å in mass-weighted distance, and give 0.18 eV to phonons, so the emission peaks at 1.80 eV. Of that relaxation, 0.06 eV is the correction for the cell's size, mostly for the ions' polarisation beyond it. The motion and its forces are only those within the cell. By the forces that set off that motion, the phonons' mean energy is 18 meV, and so the Huang–Rhys factor is 10. That makes the band 0.13 eV wide at half its height in the cold, and 0.23 eV at 300 K. The two states' parabolas cross 4.4 eV up, which is the classical barrier to capture without light. Any error in HSE06's gap passes into these energies. Stiff modes rule the phonons' mean energy, so the Huang–Rhys factor is a lower bound. This isn't the light of a transition within Re's own d or f shells, which wasn't calculated. This hybrid's light, as it's calculated here, wasn't checked against measurement.", "Where Re has a partly filled d or f shell, its levels are less sure, since its starting structures and spins come from semilocal functionals, and a hybrid too can misplace such a shell.", "The charge −1 is stable by only 0.01 eV, which is within this method's error, so it may not be stable at all."], "on DD-RSH-CAM": ["Our DFT code then relaxed the perfect cell and 14 of the defect's structures in DD-RSH-CAM, on the same lattice but without dispersion forces. The perfect cell's atoms hardly moved. The valence-band top is the perfect cell's highest level, moved by DD-RSH-CAM's step from its k-point to the true top, and the gap of 2.8 eV is DD-RSH-CAM's by our DFT code. DD-RSH-CAM's share of exact exchange falls from 100% at short range to 13% at long range, which is the inverse of the crystal's electronic permittivity, and is half way between at 0.4 Å.", "At each structure's end our DFT code searched for a lower electronic state, with the net spin free. The atoms were held in that search, so it can miss a state that is lower only once they have moved. At a charge of 0 the state that counts is that search's, with five unpaired electrons, and lies 0.46 eV below the state with one unpaired electron from which the search began, which is part of its gain on relaxing. At a charge of −1 the state that counts is that search's, with four unpaired electrons, and lies 0.19 eV below the state with two unpaired electrons from which the search began, which is part of its gain on relaxing.", "At a charge of −1 the defect was also relaxed from the structure and spin that it has in HSE06, which gave no clearly lower state that it holds tightly.", "With r²SCAN+rVV10, VASP also relaxed the states that are stable or nearly so in a larger supercell, of 128 atoms whose images lie 17.2 Å apart, and corrected them likewise. That changed their energies by −0.04 eV at +3, 0.00 eV at +2, +0.01 eV at +1, +0.11 eV at 0, +0.09 eV at −1 and +0.07 eV at −2. DD-RSH-CAM wasn't run in that cell, and its energies at those charges are given the same changes. A still larger cell might move a level by up to as much again, either way. Any other charge takes the change of the nearest one that was repeated.", "As the Fermi level rises through the gap, the defect's charge goes from +2 to +1, then 0, then −1, then −2. (+2/+1) lies 0.15 eV above the valence-band top and 2.66 eV below the conduction-band bottom. (+1/0) lies 0.83 eV above the valence-band top and 1.97 eV below the conduction-band bottom. (0/−1) lies 2.33 eV above the valence-band top and 0.48 eV below the conduction-band bottom. (−1/−2) lies 2.40 eV above the valence-band top and 0.41 eV below the conduction-band bottom.", "Counting from the valence-band top, the study from r²SCAN+rVV10's energies, in HSE06's gap of 2.3 eV, has (+2/+1) at 0.10 eV; (+1/0) at 1.16 eV; (0/−1) at 1.85 eV; (−1/−2) at 1.97 eV. That puts (+2/+1) 2.22 eV, (+1/0) 1.16 eV, (0/−1) 0.48 eV and (−1/−2) 0.35 eV below HSE06's conduction-band bottom.", "At a charge of +2, with three unpaired electrons and 80% of the atoms' spin on one Re, it has 4 Te at 2.61 Å, where Zn had 4 Te at 2.63 Å. At a charge of +1, it has 4 Te at 2.58 Å, where Zn had 4 Te at 2.63 Å. At a charge of 0, with five unpaired electrons and 77% of the atoms' spin on one Re, it has 4 Te at 2.71 Å, where Zn had 4 Te at 2.63 Å. At a charge of −1, with four unpaired electrons and 76% of the atoms' spin on one Re, it has 4 Te at 2.67 Å, where Zn had 4 Te at 2.63 Å. At a charge of −2, with three unpaired electrons and 77% of the atoms' spin on one Re, it has 1 Zn at 2.51 Å and 4 Te at 2.66 to 2.72 Å, where Zn had 4 Te at 2.63 Å, and lies 0.4 Å off the site, and one Zn atom has moved 1.8 Å towards the defect's site.", "The defect's own relaxation in DD-RSH-CAM gained 0.03 eV at +3, 0.03 eV at +2, 0.03 eV at +1, 0.47 eV at 0, 0.21 eV at −1, 0.03 eV at −2 and 0.03 eV at −3.", "At a charge of −1 the defect can capture a hole from the valence-band top, which frees 2.33 eV. The atoms then move, by 2.5 amu^½ Å in mass-weighted distance, and give 0.17 eV to phonons, so the emission peaks at 2.16 eV. Of that relaxation, 0.06 eV is the correction for the cell's size, mostly for the ions' polarisation beyond it. The motion and its forces are only those within the cell. By the forces that set off that motion, the phonons' mean energy is 18 meV, and so the Huang–Rhys factor is 9.4. That makes the band 0.13 eV wide at half its height in the cold, and 0.23 eV at 300 K. The two states' parabolas cross 6.9 eV up, which is the classical barrier to capture without light. Any error in DD-RSH-CAM's gap passes into these energies. Stiff modes rule the phonons' mean energy, so the Huang–Rhys factor is a lower bound. This isn't the light of a transition within Re's own d or f shells, which wasn't calculated. This hybrid's light, as it's calculated here, wasn't checked against measurement.", "Where Re has a partly filled d or f shell, its levels are less sure, since its starting structures and spins come from semilocal functionals, and a hybrid too can misplace such a shell. That near the valence-band top, and at so high a charge, (+2/+1) may not lie in the gap at all, given the error of the correction for the cell's size.", "The charge −1 is stable by only 0.03 eV, which is within this method's error, so it may not be stable at all."]}, "run_times": ["HSE06 single point, with a search for lower states, in our DFT code (54 atoms): 16 s on one H200.", "HSE06 relaxation, with a search for lower states, in our DFT code, 5 runs (54 atoms): 15 to 44 s each on one H200.", "HSE06 band edges of the host in our DFT code (2 atoms): 9 s on 16 vCPUs (AMD EPYC).", "HSE06 relaxation, with a search for lower states, in our DFT code, 9 runs (54 atoms): 641 to 3,665 s each on 8 vCPUs (AMD EPYC, Intel Xeon).", "HSE06 relaxation, with a search for lower states, in our DFT code, 2 runs (54 atoms): 23 to 36 s each on one H100.", "DD-RSH-CAM single point, with a search for lower states, in our DFT code, 2 runs (54 atoms): 28 s each on one H100.", "DD-RSH-CAM relaxation, with a search for lower states, in our DFT code, 5 runs (54 atoms): 15 to 76 s each on one H200.", "DD-RSH-CAM band edges of the host in our DFT code (2 atoms): 7 s on 16 vCPUs (AMD EPYC).", "DD-RSH-CAM relaxation, with a search for lower states, in our DFT code, 7 runs (54 atoms): 895 to 5,023 s each on 8 vCPUs (AMD EPYC, Intel Xeon).", "DD-RSH-CAM relaxation, with a search for lower states, in our DFT code, 3 runs (54 atoms): 52 to 67 s each on one H100.", "HSE06 single point, with a search for lower states, in our DFT code (54 atoms): 14 s on one H100.", "HSE06 single point of a reference in our DFT code, 2 runs (2 atoms): 20 to 24 s each on 8 vCPUs (AMD EPYC).", "r²SCAN+rVV10 single point, with a search for lower states, in our DFT code, 6 runs (54 atoms): 41 to 519 s each on 8 vCPUs (AMD EPYC, Intel Xeon).", "r²SCAN+rVV10 single point of a reference in our DFT code, 2 runs (2 atoms): 4 to 6 s each on 8 vCPUs (AMD EPYC).", "G₀W₀ of the host in our DFT code (2 atoms): 14 s on 16 vCPUs (AMD EPYC).", "G₀W₀ of a doped supercell in our DFT code (54 atoms): 126 s on 16 vCPUs (AMD EPYC)."]}